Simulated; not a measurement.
{"formula": "Sr2Si", "space_group": "Pnma", "property": "Bader charges", "method": {"name": "r²SCAN, with Bader's analysis of the density", "program": "our DFT code", "known_error": "In our tests on over 100 crystals, our DFT code's and VASP's mean charges of an element differed by 0.01 e in the median, and by about 0.3 e at most, in perchlorates, where our DFT code's match a calculation with all the electrons."}, "notes": ["Sites are numbered by element in the order of the structure's list, and are given only where an element's atoms differ by 0.05 e or more.", "A Bader charge is not an oxidation state: in a salt it's usually smaller, and in an alloy it also counts how the atoms share the space.", "Our own script averages the atoms' charges, and gives any maximum of the density on a bond between two like atoms of a non-metal or metalloid to those atoms."], "structure": {"cell": {"a": 8.126, "b": 5.142, "c": 9.584}, "sites": [["Sr", "4c", 0.0178, 0.25, 0.1736], ["Sr", "4c", 0.1505, 0.25, 0.5787], ["Si", "4c", 0.2529, 0.25, 0.8986]], "relaxed_in": "r²SCAN", "starting_structure": "a measured one from the Crystallography Open Database"}, "values": {"mean_charges_e": {"Sr": 1.26, "Si": -2.53}, "charges_of_unlike_sites_e": {"Sr1": 1.29, "Sr2": 1.24}, "mean_basin_volumes_Å3": {"Sr": 23.2, "Si": 53.7}}, "ground_state": {"method": "r²SCAN", "program": "our DFT code", "energy_above_hull_meV_per_atom": 0, "magnetic_order": "none"}, "notes_on_the_results": {"notes": ["The remaining notes are on the crystal's structure and ground state.", "At its size, the gap in r²SCAN is typically 20 to 40% too narrow, by our tests, and can be under half the real one."]}, "run_times": {"this_property": ["Our DFT code, r²SCAN single point with Bader charges (12 atoms, 108 k-points): 11 s on 4 vCPUs (AMD EPYC)."]}}